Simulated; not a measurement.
{"what": "Modifying a surface, as before an etch: added Br, on bare Al(110)", "coverage": "1 Br atom in the cell, which is 1.1 per nm², or 1/8 for each (1×1) cell of the unreconstructed face", "series": "The coverage changes, through 1, 2, 4, 6, 8, 12 and 16 in the cell.", "method": "Plane-wave PAW DFT in our DFT code, with a smooth cutoff centred on 570 eV, a shifted 3×4 mesh, a dipole correction, and Gaussian smearing of 0.2 eV, extrapolated to zero. Slabs and gases were relaxed in r²SCAN+rVV10. RPBE and rev-vdW-DF2 are single points on the r²SCAN+rVV10 structures and lattice, and of those only rev-vdW-DF2 has dispersion. The cell keeps the untreated lattice, so a modified layer can be strained. Energies have no zero-point, thermal or spin–orbit terms, and none is a barrier. Each slab's energy had a search for lower electronic states, spin-polarised ones included. Each gas is the lowest of a few shapes, in each functional's own lowest spin, which needn't be the measured ground state.", "starting_surface": "Al₆₄, over 90.0 Å². The slab was cut from the bulk crystal, with 8 atomic layers. The lowest 3 are held at the bulk's places.", "search": "Basin hopping with short anneals, on the learned potentials PET-MAD-XS and PET-MAD-S (1.6), which have no spin, tried 6,352 structures, with the added atoms on the surface, in its bonds and beneath it. The lowest structures with other added elements were also tried here, first on a learned potential. The surface's own atoms could move, but none was added or lost. A structure didn't count if a molecule had come off, if two like added atoms had bonded, if one lay among the held atoms, or if it stood over 6 Å above the starting top. DFT calculated 15 of them and relaxed 3, with PET-MAD-S choosing the optimiser's steps. DFT ranked them without spin, apart from the few that had a search for lower states. The lowest in this cell needn't be the real surface's form, nor one that it can reach.", "known_errors": "This kind's check against measurements passed for structures, and missed for energies and levels. In r²SCAN+rVV10, 25 bond lengths of adatoms on metals, Si and Ge were off by a mean 1.3% (0.03 Å), and the commonest site was right in all 30 layers, though for I on Ni(100) the lowest structure was a rebuilt one, and not the measured overlayer. It overbound H, O, Cl and I on metals by a mean 12% of the bond to the free atom (0.41 eV in 14 cases, against a mark of 8%), and by 28% in the four with a halogen. On those 14, rev-vdW-DF2 erred by 12% and RPBE by 5%. They take the lowest calculated coverage, which can be below the measured one. In r²SCAN+rVV10, eight changes of a work function, ionisation energy or electron affinity were off by a mean 38% (0.51 eV, against a mark of 25%), and 11 of 12 measured signs were right. The largest error was 87% (2.6 eV), for O on diamond, where the search found a rebuilt layer that the real surface needn't have. Against nine measured enthalpies of reactions among main-group gases, the bare electronic energies were off by a mean 2% (0.16 eV) in r²SCAN+rVV10, 8% in RPBE, 5% in rev-vdW-DF2 and 2% in HSE06. Against four of tungsten's fluorides, which also lack spin–orbit coupling, r²SCAN+rVV10 overbound by a mean 7% (0.9 eV). Removal energies haven't been checked against measurements, and aren't etch rates. They can jump by several eV between coverages, with how well the hole heals. Of about 1,600 whose remaining atoms another calculation also reached, a fifth were over 10% lower with the rest in its lowest known form. RPBE's removal energies can be far below the others'. In one test each on Si, TiN and HfO₂, relaxing the slabs in RPBE at its own volume raised them by 1, 5 and 19% (up to 0.65 eV), which closed under a fifth of that difference. A second search, twice as hard and from another seed, ended over 0.05 eV a cell above or below the first in 3 of 78 plain overlayers, and in 33 of 76 rebuilt layers. Those 33 differed by a median 3% of the mean reaction energy (0.04 eV), and four by over 10%. On the same structures and one k-point, VASP differed from our DFT code by a mean 0.7% in both 173 reaction energies (0.01 eV) and 100 removal energies (0.03 eV).", "lowest_structure_in_r²SCAN+rVV10": "The added atoms lie on the surface, and break none of its back bonds.", "reaction_energies_eV (negative is downhill)": [{"reaction": "1/2 Br₂(g) → Br(surface)", "mean_from_the_starting_surface": {"r²SCAN+rVV10": -2.21, "RPBE": -1.8, "rev-vdW-DF2": -2.03}, "methods_on_its_sign": "they agree"}, {"reaction": "Br(g) → Br(surface)", "mean_from_the_starting_surface": {"r²SCAN+rVV10": -3.38, "RPBE": -2.91, "rev-vdW-DF2": -3.27}, "methods_on_its_sign": "they agree"}, {"reaction": "HBr(g) → Br(surface) + 1/2 H₂(g)", "mean_from_the_starting_surface": {"r²SCAN+rVV10": -1.68, "RPBE": -1.32, "rev-vdW-DF2": -1.58}, "methods_on_its_sign": "they agree"}], "taking_off_an_atom": {"about": "The energy to take one atom of the surface into the gas, alone or with ligands from within 5 Å. PET-MAD-S ranked up to 12 unlike atoms that have enough within that reach, mostly with only their own and the nearest others, and DFT relaxed what the easiest of those left behind. That had no further search, so each value is an upper bound on its reaction's energy in this cell. A lone atom was taken from a modified site. Bonds and moves are net changes, since a like atom can drop into the hole. Only these products were tried.", "from_this_surface": [{"leaves_as": "AlBr(g)", "its_unpaired_electrons_in_r²SCAN+rVV10": 0, "energy_eV": {"r²SCAN+rVV10": 2.62, "RPBE": 1.76, "rev-vdW-DF2": 2.1}, "methods_on_the_sign": "they agree", "bonds_cut": {"Al–Al": 7}, "its_ligands": "It had 1 of its 1 ligand already.", "atoms_tried": 4, "largest_move_of_the_rest_Å": 0.06}], "from_the_starting_surface": [{"leaves_as": "Al(g)", "its_unpaired_electrons_in_r²SCAN+rVV10": 1, "energy_eV": {"r²SCAN+rVV10": 3.92, "RPBE": 3.27, "rev-vdW-DF2": 3.48}, "methods_on_the_sign": "they agree", "bonds_cut": {"Al–Al": 7}, "atoms_tried": 3, "largest_move_of_the_rest_Å": 0.09}]}, "the_modified_layer": {"about": "All in r²SCAN+rVV10, as means over each group. For the surface's own atoms, two numbers are the values before and after the modification. Bonds are judged by distance. A back bond joins two of the starting surface's atoms, other than H and terminal groups, and counts as broken once it's 25% longer or another atom has gone into it. ICOHP (more negative for a stronger covalent bond, and not a bond energy) and the bond order ICOBI come from our DFT code's own, still provisional projection, and compare only between bonds of the same elements. Bader's charges are left out where their basins are in doubt. Löwdin's depend on the projection, and show only trends.", "added_atoms": [{"atoms": "1 Br, bonded to 1 Al", "height_over_those_Å": 2.32, "Bader_charge_e": -0.81, "Löwdin_charge_e": -0.24, "Br–Al": {"length_Å": 2.316, "ICOHP_eV": -6.02, "ICOBI": 0.83}}], "lowest_and_highest_added_atom_over_the_starting_top_Å": [2.45, 2.45], "mean_distance_to_the_nearest_like_added_atom_Å": {"Br": 7.98}, "the_surface's_atoms": [{"atoms": "1 Al, bonded to 1 Br of the added atoms", "rise_Å": 0.14, "Bader_charge_e": [-0.07, 0.73], "change_of_Löwdin_charge_e": 0.19, "back_bonds_an_atom": {"before": 7.0, "kept": 7.0}, "kept_back_bonds": {"to": "Al", "length_Å": [2.79, 2.844], "ICOHP_eV": [-2.21, -1.93], "ICOBI": [0.37, 0.295]}}], "broken_back_bonds_in_the_cell": 0}, "levels_eV": {"work_function_before_and_after": {"r²SCAN+rVV10": [4.18, 4.69], "RPBE": [4.03, 4.52], "rev-vdW-DF2": [4.26, 4.75]}, "its_change": {"r²SCAN+rVV10": 0.51, "RPBE": 0.5, "rev-vdW-DF2": 0.49}}, "other_structures": {"others_that_r²SCAN+rVV10_relaxed_to_within_0.01_to_0.2_eV_a_cell": 1, "some_with_other_sites_or_bonds (which needn't be the next lowest)": [{"r²SCAN+rVV10_energy_above_this_one_eV_a_cell": 0.05, "added_atoms": "1 Br bonded to 2 Al. Broken bonds of the surface's own: 0."}, {"r²SCAN+rVV10_energy_above_this_one_eV_a_cell": 0.46, "added_atoms": "1 Br bonded to 1 Al. Broken bonds of the surface's own: 6. New ones: 4."}]}, "structure": {"about": "Relaxed in r²SCAN+rVV10, in Cartesian Å, and without its 40 deepest atoms.", "cell": [[11.281, 0.0, 0.0], [0.0, 7.977, 0.0], [0.0, 0.0, 29.0]], "added": ["Br 0.00 0.00 14.27"], "others": ["Al 0.00 0.00 11.95", "Al 0.00 3.99 11.82", "Al 8.45 3.99 11.81", "Al 2.83 3.99 11.81", "Al 5.64 3.99 11.80", "Al 5.64 7.98 11.78", "Al 2.88 0.00 11.78", "Al 8.40 0.00 11.78", "Al 9.87 6.01 10.53", "Al 1.41 6.01 10.53", "Al 9.87 1.97 10.53", "Al 1.41 1.97 10.53", "Al 4.24 5.97 10.46", "Al 7.04 5.97 10.46", "Al 4.24 2.00 10.46", "Al 7.04 2.00 10.46", "Al 0.00 3.99 9.06", "Al 0.00 0.00 9.04", "Al 8.47 3.99 9.04", "Al 2.81 3.99 9.04", "Al 5.64 3.99 9.01", "Al 8.45 0.00 9.01", "Al 2.83 0.00 9.01", "Al 5.64 7.98 9.01"]}, "run_times": ["r²SCAN+rVV10 relaxation of the starting surface in our DFT code, with other functionals' single points (64 atoms): 290 s on 16 vCPUs (AMD EPYC).", "r²SCAN+rVV10 relaxations of a gas in our DFT code, with other functionals' single points, 6 runs (1 to 2 atoms): 29 to 1,029 s each on 8 vCPUs (AMD EPYC, AMD EPYC 9755).", "relaxations with the treatment undone, on the learned potential PET-MAD-S (1.6): 28 s on 32 vCPUs (AMD EPYC 9755).", "r²SCAN+rVV10 relaxations of the surfaces that products leave behind, in our DFT code, with other functionals' single points, 2 runs (63 atoms): 528 to 539 s each on 32 vCPUs (AMD EPYC, AMD EPYC 9755).", "basin hopping on the learned potentials PET-MAD-XS and PET-MAD-S (1.6), 2 runs (65 atoms): 684 to 708 s each on 16 vCPUs (AMD EPYC, Intel Xeon).", "r²SCAN+rVV10 relaxations of a coverage's candidates in our DFT code, with other functionals' single points (65 atoms): 2,625 s on 32 vCPUs (Intel Xeon).", "relaxations with a learned potential, and not DFT (65 atoms): 1 s on one shared H100."]}